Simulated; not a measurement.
{"formula": "Ta5Se2", "space_group": "I4/mmm", "property": "surface energy and work function", "of": {"face": "(0 0 1)", "termination": "Se, with Ta at 1.23 Å beneath it as cut"}, "method": {"name": "r²SCAN+rVV10 on a slab", "program": "dft", "known_error": "In our r²SCAN tests, work functions were 0.2 eV too low on average and up to 0.7 (37 faces of 16 crystals), and five elements' mean surface energies within 21% of measurement; compounds' are untested."}, "notes": ["The surface stress is rough: in our test on one face of a metal, it went from 0.8 to 1.9 N/m with the mesh and the thickness.", "Layers, chains or molecules can stay where the learned potential left them, with forces under the limit, so the outer atoms' moves are unsure.", "The cut breaks no bond between nearest neighbours.", "The slab is bare and stoichiometric. A learned potential (PET-OMat) chose its cut and starting positions, from which r²SCAN+rVV10 relaxed it. A reconstruction may have been missed, and no other thickness was tried.", "The values leave out spin–orbit coupling."], "structure": {"cell": {"a": 3.353, "c": 23.38}, "sites": [["Ta", "2a", 0, 0, 0], ["Ta", "4e", 0, 0, 0.1377], ["Ta", "4e", 0, 0, 0.4317], ["Se", "4e", 0, 0, 0.3098]], "relaxed_in": "r²SCAN+rVV10", "starting_structure": "a calculated one, made by putting other elements into a structure from the Materials Project or the Crystallography Open Database and relaxing it with the learned potential PET-OMat", "slab": {"atoms": 7, "thickness_A": 11.7, "surface_cell": {"a": 3.35, "b": 3.35, "gamma": 90.0}}}, "values": {"surface_energy_J_per_m2": 0.27, "cleavage_energy_meV_per_A2": 34.2, "work_function_eV": 3.89, "tensile_surface_stress_averaged_over_directions_N_per_m": 0.2, "outer_atoms_move_out_from_slab_middle_A": {"Se": 0.01}}, "ground_state": {"method": "r²SCAN+rVV10", "program": "dft", "energy_above_hull_meV_per_atom": 0, "magnetic_order": "none"}, "run_times": {"this_property": ["The learned potential PET-OMat, first guess at the structure, which DFT may not use (7 atoms): 11 s on 4 vCPUs (AMD EPYC).", "The learned potential PET-OMat, screening and relaxations of candidate slabs (at most 112 atoms, 14 faces): 3.2 min on 16 vCPUs (AMD EPYC).", "r²SCAN+rVV10 relaxation in a fixed cell (7 atoms, 121 k-points, cell with vacuum, 4 steps): 11 s on 4 vCPUs (Intel Xeon Platinum 8488C).", "r²SCAN+rVV10 single point, 2 runs (7 atoms): 10 s (289 k-points, cell with vacuum) and 57 s (1,734 k-points) on 4 vCPUs (Intel Xeon).", "Together these used 57 vCPU-minutes."]}}